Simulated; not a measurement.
{"property": "binding energies and charge levels of a defect pair", "host": "β-Ga₂O₃", "formula": "Ga2O3", "space_group": "C2/m", "defect": "Cl on a site of O next to Sn on a site of Ga", "symbol": "Cl_O–Sn_Ga", "method": "The defects' values and the gaps are calculated by DFT, and not measured. The main ones are the hybrid HSE06's, with PBE0's and r²SCAN's beside them where those were obtained. The program is the DFT code, a plane-wave PAW code, at 420 eV, with one mean-value k-point in each supercell. In every functional the cell is held at r²SCAN's lattice, and the host's sites and the distances between them are r²SCAN's. At each charge r²SCAN relaxed many starts in the small cell (sites, bonds made or broken, spins and random moves), and the best of those in the main cell. HSE06 then relaxed the best few at the charges that might be stable, with further starts where a carrier might settle on one atom. PBE0, whose gap is wider, relaxed HSE06's lowest states again. Charged cells have Kumagai and Oba's correction (Phys. Rev. B 89, 195205), by our own code, with the static permittivity. Band edges are the perfect crystal's in the same functional, a hybrid's from a coarse mesh plus r²SCAN's change to a fine one, and they aren't shifted to the measured gap. As a check of the size, r²SCAN's lowest structures were relaxed again in the large cell. There is no spin–orbit coupling, dispersion term or vibrational energy. Each run's spin is collinear and fixed. Open shells with no net spin were tried only on dangling bonds in a covalent crystal, or where some moments had turned over by themselves. Holes on separate anions were mostly tried only with parallel spins, so their net spin is undecided.", "known_error": "Against 60 measured levels of pairs, most of them in Si and none a deep one in an oxide, this method's HSE06 missed by 0.09 eV on average and by at most 0.42, so close levels or spins may be in the wrong order, and 14 of the 60 came out metastable or at or beyond a band's edge. Against 18 measured binding energies HSE06 missed by 0.21 eV on average and by at most 0.74, nearly always binding too strongly. Other functionals' values weren't checked against measurements. Levels in wide-gap oxides and nitrides are probably less sure, since they move with the share of exact exchange. The large cell moved about 95% of r²SCAN's levels and bindings by 0.09 eV or less, though it tends to move a layered host's further. Searching 61 defects again, with three times the random moves, found a lower state in HSE06 for 5 of them, by 0.2 to 0.5 eV, and at 7 of 183 stable charges.", "definitions": "The two parts are nearest neighbours of their kinds of site, and an interstitial lies beside its partner or on an atom beside it. A binding energy is the separate parts' energy less the pair's, so it's positive where they attract. At a fixed charge the parts share it in the cheapest way that their counted states allow, which may leave a hole (h⁺) or an electron (e⁻) to the crystal. At a given Fermi level each has its own stable charge, and electrons come and go at that level. A neutral defect is the lowest of its neutral state and its charged ones with their carriers given to the crystal, at the band's edge or self-trapped. Each charge has the lowest sites, shape and spin that were found for it, so a level may join states on unlike sites. Levels are thermodynamic. Stable charges, structures and unlabelled values are HSE06's. A level at or just beyond an edge is of a localised state, and may lie inside the real gap, above all where HSE06's is too narrow. Another functional's values are for the same charges, from its own valence band, and may lie outside its own gap. They're left out where no such state was obtained in it, or its lowest isn't counted. A state isn't counted if a carrier has over 30% of its weight spread on the far half of the atoms, so shallow, hydrogen-like levels are missing, and such a donor or acceptor shows as charged across the gap. Nor is one in which the host breaks down at an extreme charge, by joining its anions with more holes than the parts bring or by further atoms leaving their sites, though most that have a milder charge's shape do count, as do most pairs with v_O at +2. Such states weren't searched in full. A state's energy is its cell's less the perfect cell's, with its electrons exchanged at the valence band's top and no reservoir for its atoms. Its nearest atoms are in Å from its middle. An atom's moment is the spin in its share of the cell, which can be a neighbour's dangling bond's. A small v is a vacancy.", "band_gap_eV": {"HSE06": 4.18, "PBE0": 4.9, "r2SCAN": 3.03}, "binding_energies": {"at_fixed_charge": [{"reaction": "Cl_O(+1) + Sn_Ga(+1) → Cl_O–Sn_Ga(+2)", "binding_eV": {"HSE06": -0.87, "PBE0": -0.87, "r2SCAN": -0.86, "r2SCAN_in_the_large_cell": -0.84}}], "by_fermi_level_in_HSE06": [{"fermi_level": "the host's own trapped hole's", "reaction": "Cl_O(+1) + Sn_Ga(+1) → Cl_O–Sn_Ga(+2)", "binding_eV": {"HSE06": -0.87}}, {"fermi_level": "mid-gap", "reaction": "Cl_O(+1) + Sn_Ga(+1) → Cl_O–Sn_Ga(+2)", "binding_eV": {"HSE06": -0.87}}, {"fermi_level": "the conduction band's bottom", "reaction": "Cl_O(+1) + Sn_Ga(+1) → Cl_O–Sn_Ga(+2)", "binding_eV": {"HSE06": -0.87}}], "between_neutral_defects_in_HSE06": {"binding_eV": {"HSE06": -0.87}, "with_their_carriers_in_the_crystal": ["Cl_O–Sn_Ga(+2)", "Cl_O(+1)", "Sn_Ga(+1)"]}, "further_apart_in_r2SCAN": {"charge": 2, "about": "Some pairings beyond nearest neighbours, on the nearest pair's kinds of site, each relaxed once at its spin, with no search. A negative energy means that it's bound more strongly.", "pairings": [{"sites_apart_Å": 3.53, "energy_above_the_nearest_pair_eV": {"r2SCAN": -0.54}}, {"sites_apart_Å": 3.65, "energy_above_the_nearest_pair_eV": {"r2SCAN": -0.6}}, {"sites_apart_Å": 4.4, "energy_above_the_nearest_pair_eV": {"r2SCAN": -0.45}}, {"sites_apart_Å": 4.4, "energy_above_the_nearest_pair_eV": {"r2SCAN": -0.44}}]}}, "stable_charges_in_HSE06": [2], "charge_transition_levels": [], "levels_at_or_just_beyond_an_edge_in_HSE06": [{"transition": "(+2/0)", "above_valence_band_eV": {"HSE06": 4.2, "PBE0": 4.6, "r2SCAN": 3.32, "r2SCAN_in_the_large_cell": 3.31}, "below_conduction_band_in_HSE06_eV": -0.02, "below_conduction_band_in_PBE0_eV": 0.3}], "parts_alone": {"Cl_O": {"stable_charges_in_HSE06": [1], "charge_transition_levels": []}, "Sn_Ga": {"stable_charges_in_HSE06": [1], "charge_transition_levels": []}}, "states": [{"method": "HSE06", "charge": 2, "stable_for_fermi_levels_eV": [0.0, 4.18], "net_spin_μB": 0, "structure": "One Cl lies 0.41 Å from a 3-fold site of O, with 2 Ga at 2.35 to 2.42 Å, 1 Sn at 2.43 Å and 8 O at 2.79 to 3.02 Å. One Sn lies on a 6-fold site of Ga, with 5 O at 1.99 to 2.08 Å and 1 Cl at 2.43 Å. Those two atoms are 2.43 Å apart.", "energy_eV": {"HSE06": -2761.636}, "of_which_Kumagai_Oba_correction_eV": 0.884, "nearest_atoms": ["Cl 0.36 0.85 -0.80", "Sn -0.36 -0.85 0.80", "O -2.27 -0.74 0.25", "O -0.47 -2.33 2.15", "O 0.02 -2.33 -0.52", "O 1.63 -0.75 1.34", "O -0.48 0.82 2.04", "Ga -0.65 0.78 -2.92", "Ga -0.36 2.51 0.81"], "next_state_found": {"method": "HSE06", "higher_by_eV": {"HSE06": 0.22}, "net_spin_μB": 0, "structure": "One Ga lies between the sites, with 4 O at 1.80 to 2.05 Å and 1 Cl at 2.54 Å. One Sn lies on a 6-fold site of Ga, with 5 O at 1.96 to 2.10 Å and 1 Cl at 2.41 Å. One Cl lies 0.36 Å from a 4-fold site of O, with 1 Sn at 2.41 Å, 3 Ga at 2.45 to 2.54 Å and 8 O at 2.78 to 2.99 Å. A 4-fold site of Ga is empty, 1.05 Å from the Ga, 3.46 Å from the Sn and 1.51 Å from the Cl."}}, {"method": "HSE06", "charge": 1, "stable_for_fermi_levels_eV": null, "net_spin_μB": 1, "structure": "One Cl lies 0.36 Å from a 3-fold site of O, with 2 Ga at 2.39 Å, 1 Sn at 2.55 Å and 8 O at 2.89 to 3.07 Å. One Sn lies 0.89 Å from a 4-fold site of Ga, with 3 O at 1.99 to 2.01 Å and 1 Cl at 2.55 Å. Those two atoms are 2.55 Å apart. Its largest moments, in μB, are 0.33 on Sn, 0.12 on O, 0.11 on O and 0.10 on O.", "energy_eV": {"HSE06": -2757.082}, "of_which_Kumagai_Oba_correction_eV": 0.298}, {"method": "HSE06", "charge": 0, "stable_for_fermi_levels_eV": null, "net_spin_μB": 0, "structure": "One Cl lies 0.60 Å from a 3-fold site of O, with 2 Ga at 2.24 to 2.38 Å, 1 Sn at 2.70 Å and 4 O at 2.70 to 2.90 Å. One Sn lies 0.30 Å from a 6-fold site of Ga, with 5 O at 2.15 to 2.54 Å and 1 Cl at 2.70 Å. Those two atoms are 2.70 Å apart.", "energy_eV": {"HSE06": -2753.235}, "of_which_Kumagai_Oba_correction_eV": 0}], "search": {"charges_tried": [-2, -1, 0, 1, 2, 3, 4], "r2SCAN_relaxations_in_the_small_cell": 373, "r2SCAN_relaxations_in_the_main_cell": 20, "HSE06_relaxations": 8}, "host_crystal": {"lattice": "relaxed in r²SCAN", "primitive_cell_Å": ["0.0000 3.0389 0.0000", "-1.3883 0.0000 5.6397", "6.1273 -1.5195 0.0024"], "atoms_Å": ["Ga 0.7000 0.0000 1.6630", "Ga 4.0390 1.5195 3.9792", "Ga 3.9246 0.0000 1.0480", "Ga 0.8144 1.5195 4.5941", "O 1.1667 0.0000 3.4363", "O 3.5723 1.5195 2.2059", "O 2.0360 0.0000 0.3591", "O 2.7030 1.5195 5.2830", "O 5.0319 0.0000 4.2674", "O -0.2929 1.5195 1.3748"], "static_permittivity_in_r2SCAN_xx_yy_zz": [10.2, 10.4, 12.2], "supercells": {"small": {"atoms": 80, "nearest_image_Å": 9.5}, "main": {"atoms": 170, "nearest_image_Å": 12.6, "matrix": [[-2, -2, -1], [-4, 1, 0], [1, -1, -2]], "k_point": [0.23, -0.188, -0.083]}, "large": {"atoms": 340, "nearest_image_Å": 16.3}}}, "notes_on_the_results": {"notes_with_values_in_HSE06_unless_they_name_another_method": ["In HSE06 the host traps a hole by itself, 0.24 eV from the band's edge, so a further one that a defect holds no more than 0.05 eV deeper isn't counted."]}, "run_times": ["search of many r²SCAN relaxations, four at a time, in the small cell, 11 runs (80 atoms): 645 to 2,400 s each on 16 vCPUs (AMD EPYC).", "r²SCAN relaxation, in the main cell, 25 runs: 52 to 248 s each on 8 vCPUs (AMD EPYC).", "HSE06 band edges, in the primitive cell (10 atoms): 16 s on 32 vCPUs (AMD EPYC).", "r²SCAN band edges, in the primitive cell, 2 runs (10 atoms): 4 to 44 s each on 32 vCPUs (AMD EPYC).", "HSE06 relaxation, in the main cell, 9 runs: 7 to 21 s each on one H100.", "r²SCAN relaxation, in the large cell: 58 s on 32 vCPUs (AMD EPYC).", "r²SCAN relaxation, in the large cell, 2 runs: 7 s each on one H100.", "PBE0 relaxation, in the main cell, 3 runs: 6 to 9 s each on one H100.", "PBE0 band edges, in the primitive cell (10 atoms): 13 s on 32 vCPUs (AMD EPYC)."]}